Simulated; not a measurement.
{"series": "Core levels after adsorption of TiCl4 on hydroxylated HfO₂", "what_changes": "its form and face", "about": "These values are gathered from the members' own records, and the series may have further members that aren't given here. A pair of members is compared in the methods that have both. The methods disagree on it if two put it in opposite orders, each by more than any stated margin, and it's otherwise too close to tell if one is within that margin. Signs are counted likewise. A percentage is null where the mean size is within the margin. Agreement between methods doesn't show that they're right.", "quantities": [{"quantity": "Ti 2p3/2 binding energy from the clean face's vacuum level, in eV", "methods_and_checks": ["Plane-wave PAW DFT in VASP 6.6.1, as the difference of total energies with and without a core hole, corrected on a surface for the hole's periodic images. Each functional takes the same structure, which r²SCAN+rVV10 in our DFT code relaxed, mostly from a learned potential's proposal. Each element's binding energies are tied to one measured line, so the functionals' agreement on their size shows little, and it's their changes between members that test them. The runs have a frozen core, and on our test molecules r²SCAN's 2p shifts of Al, Si, P and S were on average 6 to 7% larger than all-electron PySCF's, by up to 0.6 eV, and some metals' were off by as large a share or more. A small shift whose initial- and final-state parts nearly cancel can be off by a larger one. A member with unlike atoms of an element gives the sort that its note names. Unless the quantity names an element, that atom can be of another element from one member to the next, as the one that binds comes first. Outside metals each face has its own zero, its vacuum level, so a change of binding energy between faces includes that of their potentials, and spectra wouldn't show it as it stands. Members can differ in their site and coverage, and their own records have the known errors."], "members": [{"member": "hydroxylated monoclinic HfO₂(-111), with 2.3 terminal OH and 2.3 bridging OH per nm²", "note": "2p3/2 of Ti in TiCl4, bonded to 4 Cl, and to O of the surface; its own record has a doubt; its sort is unchecked against measurements. Its energy was slow to settle, probably as electrons drifted into a level that the hole pulls down, so every functional's value may include some or all of that transfer.", "r²SCAN": 463.06, "HSE06": 463.24, "PBEsol": 462.61}, {"member": "amorphous HfO₂ with 6.7 OH per nm²", "note": "2p3/2 of Ti in TiCl4, bonded to 4 Cl, and to O of the surface; its sort is unchecked against measurements", "r²SCAN": 462.04, "HSE06": 462.09, "PBEsol": 461.64}], "agreement": {"margin": 0.1, "all methods": {"on_each_member's_sign": {"agree": 2, "disagree": 0}, "on_each_pair's_order": {"agree": 1, "disagree": 0}}, "HSE06 against r²SCAN": {"on_each_member's_sign": {"agree": 2, "disagree": 0}, "on_each_pair's_order": {"agree": 1, "disagree": 0}, "mean_difference": 0.115, "mean_absolute_difference_as_percent_of_the_mean_size": 0.0, "mean_absolute_difference_in_changes_between_members_as_percent_of_their_mean_size": 12.7}, "PBEsol against r²SCAN": {"on_each_member's_sign": {"agree": 2, "disagree": 0}, "on_each_pair's_order": {"agree": 1, "disagree": 0}, "mean_difference": -0.425, "mean_absolute_difference_as_percent_of_the_mean_size": 0.1, "mean_absolute_difference_in_changes_between_members_as_percent_of_their_mean_size": 4.9}}}, {"quantity": "shift from free TiCl4's Ti bonded to 4 Cl, in eV", "methods_and_checks": ["Plane-wave PAW DFT in VASP 6.6.1, as the difference of total energies with and without a core hole, corrected on a surface for the hole's periodic images. Each functional takes the same structure, which r²SCAN+rVV10 in our DFT code relaxed, mostly from a learned potential's proposal. Each element's binding energies are tied to one measured line, so the functionals' agreement on their size shows little, and it's their changes between members that test them. The runs have a frozen core, and on our test molecules r²SCAN's 2p shifts of Al, Si, P and S were on average 6 to 7% larger than all-electron PySCF's, by up to 0.6 eV, and some metals' were off by as large a share or more. A small shift whose initial- and final-state parts nearly cancel can be off by a larger one. A member with unlike atoms of an element gives the sort that its note names. Unless the quantity names an element, that atom can be of another element from one member to the next, as the one that binds comes first. Outside metals each face has its own zero, its vacuum level, so a change of binding energy between faces includes that of their potentials, and spectra wouldn't show it as it stands. Members can differ in their site and coverage, and their own records have the known errors."], "members": [{"member": "hydroxylated monoclinic HfO₂(-111), with 2.3 terminal OH and 2.3 bridging OH per nm²", "note": "2p3/2 of Ti in TiCl4, bonded to 4 Cl, and to O of the surface; counted from free TiCl4's Ti bonded to 4 Cl; its own record has a doubt; its sort is unchecked against measurements. Its energy was slow to settle, probably as electrons drifted into a level that the hole pulls down, so every functional's value may include some or all of that transfer.", "r²SCAN": -1.9, "HSE06": -1.72, "PBEsol": -1.94}, {"member": "amorphous HfO₂ with 6.7 OH per nm²", "note": "2p3/2 of Ti in TiCl4, bonded to 4 Cl, and to O of the surface; counted from free TiCl4's Ti bonded to 4 Cl; its sort is unchecked against measurements", "r²SCAN": -2.92, "HSE06": -2.87, "PBEsol": -2.91}], "agreement": {"margin": 0.1, "all methods": {"on_each_member's_sign": {"agree": 2, "disagree": 0}, "on_each_pair's_order": {"agree": 1, "disagree": 0}}, "HSE06 against r²SCAN": {"on_each_member's_sign": {"agree": 2, "disagree": 0}, "on_each_pair's_order": {"agree": 1, "disagree": 0}, "mean_difference": 0.115, "mean_absolute_difference_as_percent_of_the_mean_size": 4.8, "mean_absolute_difference_in_changes_between_members_as_percent_of_their_mean_size": 12.7}, "PBEsol against r²SCAN": {"on_each_member's_sign": {"agree": 2, "disagree": 0}, "on_each_pair's_order": {"agree": 1, "disagree": 0}, "mean_difference": -0.015, "mean_absolute_difference_as_percent_of_the_mean_size": 1.0, "mean_absolute_difference_in_changes_between_members_as_percent_of_their_mean_size": 4.9}}}, {"quantity": "Cl 2p3/2 binding energy from the clean face's vacuum level, in eV", "methods_and_checks": ["Plane-wave PAW DFT in VASP 6.6.1, as the difference of total energies with and without a core hole, corrected on a surface for the hole's periodic images. Each functional takes the same structure, which r²SCAN+rVV10 in our DFT code relaxed, mostly from a learned potential's proposal. Each element's binding energies are tied to one measured line, so the functionals' agreement on their size shows little, and it's their changes between members that test them. The runs have a frozen core, and on our test molecules r²SCAN's 2p shifts of Al, Si, P and S were on average 6 to 7% larger than all-electron PySCF's, by up to 0.6 eV, and some metals' were off by as large a share or more. A small shift whose initial- and final-state parts nearly cancel can be off by a larger one. A member with unlike atoms of an element gives the sort that its note names. Unless the quantity names an element, that atom can be of another element from one member to the next, as the one that binds comes first. Outside metals each face has its own zero, its vacuum level, so a change of binding energy between faces includes that of their potentials, and spectra wouldn't show it as it stands. Members can differ in their site and coverage, and their own records have the known errors."], "members": [{"member": "hydroxylated monoclinic HfO₂(-111), with 2.3 terminal OH and 2.3 bridging OH per nm²", "note": "2p3/2 of Cl in TiCl4, bonded to Ti, and to Hf of the surface; its sort is unchecked against measurements", "r²SCAN": 203.88, "HSE06": 203.93, "PBEsol": 203.88}, {"member": "amorphous HfO₂ with 6.7 OH per nm²", "note": "2p3/2 of Cl in TiCl4, bonded to Ti, and to Hf of the surface; its sort is unchecked against measurements", "r²SCAN": 203.17, "HSE06": 203.23, "PBEsol": 203.16}], "agreement": {"margin": 0.1, "all methods": {"on_each_member's_sign": {"agree": 2, "disagree": 0}, "on_each_pair's_order": {"agree": 1, "disagree": 0}}, "HSE06 against r²SCAN": {"on_each_member's_sign": {"agree": 2, "disagree": 0}, "on_each_pair's_order": {"agree": 1, "disagree": 0}, "mean_difference": 0.055, "mean_absolute_difference_as_percent_of_the_mean_size": 0.0, "mean_absolute_difference_in_changes_between_members_as_percent_of_their_mean_size": 1.4}, "PBEsol against r²SCAN": {"on_each_member's_sign": {"agree": 2, "disagree": 0}, "on_each_pair's_order": {"agree": 1, "disagree": 0}, "mean_difference": -0.005, "mean_absolute_difference_as_percent_of_the_mean_size": 0.0, "mean_absolute_difference_in_changes_between_members_as_percent_of_their_mean_size": 1.4}}}, {"quantity": "shift from free TiCl4's Cl bonded to Ti, in eV", "methods_and_checks": ["Plane-wave PAW DFT in VASP 6.6.1, as the difference of total energies with and without a core hole, corrected on a surface for the hole's periodic images. Each functional takes the same structure, which r²SCAN+rVV10 in our DFT code relaxed, mostly from a learned potential's proposal. Each element's binding energies are tied to one measured line, so the functionals' agreement on their size shows little, and it's their changes between members that test them. The runs have a frozen core, and on our test molecules r²SCAN's 2p shifts of Al, Si, P and S were on average 6 to 7% larger than all-electron PySCF's, by up to 0.6 eV, and some metals' were off by as large a share or more. A small shift whose initial- and final-state parts nearly cancel can be off by a larger one. A member with unlike atoms of an element gives the sort that its note names. Unless the quantity names an element, that atom can be of another element from one member to the next, as the one that binds comes first. Outside metals each face has its own zero, its vacuum level, so a change of binding energy between faces includes that of their potentials, and spectra wouldn't show it as it stands. Members can differ in their site and coverage, and their own records have the known errors."], "members": [{"member": "hydroxylated monoclinic HfO₂(-111), with 2.3 terminal OH and 2.3 bridging OH per nm²", "note": "2p3/2 of Cl in TiCl4, bonded to Ti, and to Hf of the surface; counted from free TiCl4's Cl bonded to Ti; its sort is unchecked against measurements", "r²SCAN": -2.15, "HSE06": -2.14, "PBEsol": -2.15}, {"member": "amorphous HfO₂ with 6.7 OH per nm²", "note": "2p3/2 of Cl in TiCl4, bonded to Ti, and to Hf of the surface; counted from free TiCl4's Cl bonded to Ti; its sort is unchecked against measurements", "r²SCAN": -2.85, "HSE06": -2.83, "PBEsol": -2.87}], "agreement": {"margin": 0.1, "all methods": {"on_each_member's_sign": {"agree": 2, "disagree": 0}, "on_each_pair's_order": {"agree": 1, "disagree": 0}}, "HSE06 against r²SCAN": {"on_each_member's_sign": {"agree": 2, "disagree": 0}, "on_each_pair's_order": {"agree": 1, "disagree": 0}, "mean_difference": 0.015, "mean_absolute_difference_as_percent_of_the_mean_size": 0.6, "mean_absolute_difference_in_changes_between_members_as_percent_of_their_mean_size": 1.4}, "PBEsol against r²SCAN": {"on_each_member's_sign": {"agree": 2, "disagree": 0}, "on_each_pair's_order": {"agree": 1, "disagree": 0}, "mean_difference": -0.01, "mean_absolute_difference_as_percent_of_the_mean_size": 0.4, "mean_absolute_difference_in_changes_between_members_as_percent_of_their_mean_size": 2.9}}}, {"quantity": "shift from the substrate's own line, of a surface atom that the species has changed, in eV", "methods_and_checks": ["Plane-wave PAW DFT in VASP 6.6.1, as the difference of total energies with and without a core hole, corrected on a surface for the hole's periodic images. Each functional takes the same structure, which r²SCAN+rVV10 in our DFT code relaxed, mostly from a learned potential's proposal. Each element's binding energies are tied to one measured line, so the functionals' agreement on their size shows little, and it's their changes between members that test them. The runs have a frozen core, and on our test molecules r²SCAN's 2p shifts of Al, Si, P and S were on average 6 to 7% larger than all-electron PySCF's, by up to 0.6 eV, and some metals' were off by as large a share or more. A small shift whose initial- and final-state parts nearly cancel can be off by a larger one. A member with unlike atoms of an element gives the sort that its note names. Unless the quantity names an element, that atom can be of another element from one member to the next, as the one that binds comes first. Outside metals each face has its own zero, its vacuum level, so a change of binding energy between faces includes that of their potentials, and spectra wouldn't show it as it stands. Members can differ in their site and coverage, and their own records have the known errors."], "members": [{"member": "hydroxylated monoclinic HfO₂(-111), with 2.3 terminal OH and 2.3 bridging OH per nm²", "note": "4f7/2 of surface Hf bonded to 6 O, and to Cl of the species; its sort is unchecked against measurements", "r²SCAN": 0.01, "HSE06": 0.03, "PBEsol": 0.0}, {"member": "amorphous HfO₂ with 6.7 OH per nm²", "note": "4f7/2 of surface Hf bonded to 6 O, and to Cl of the species; its sort is unchecked against measurements", "r²SCAN": 0.75, "HSE06": 0.8, "PBEsol": 0.68}], "agreement": {"margin": 0.1, "all methods": {"on_each_member's_sign": {"agree": 1, "disagree": 0, "too_close_to_tell": 1}, "on_each_pair's_order": {"agree": 1, "disagree": 0}}, "HSE06 against r²SCAN": {"on_each_member's_sign": {"agree": 1, "disagree": 0, "too_close_to_tell": 1}, "on_each_pair's_order": {"agree": 1, "disagree": 0}, "mean_difference": 0.035, "mean_absolute_difference_as_percent_of_the_mean_size": 9.2, "mean_absolute_difference_in_changes_between_members_as_percent_of_their_mean_size": 4.1}, "PBEsol against r²SCAN": {"on_each_member's_sign": {"agree": 1, "disagree": 0, "too_close_to_tell": 1}, "on_each_pair's_order": {"agree": 1, "disagree": 0}, "mean_difference": -0.04, "mean_absolute_difference_as_percent_of_the_mean_size": 10.5, "mean_absolute_difference_in_changes_between_members_as_percent_of_their_mean_size": 8.1}}}]}